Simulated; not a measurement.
{"material": "amorphous SiO₂/largely crystalline HfO₂ with an oxide layer of 50% Ho and 50% Lu", "family": "dipole layers between amorphous silica and largely crystalline hafnia", "design": {"dopant": "Lu", "codopant": "Ho", "share": 50}, "added_cations_1e14_per_cm2": {"Ho": 3.63, "Lu": 3.63}, "method": "Learned potentials made this structure. NEP89 quenched the two films, and PET-MAD relaxed them, and then, with every mass set to 25 u, melted the middle of the stack at 5000 K, held it at 3200 K for 4.5 ps, cooled it to 1400 K in 9 ps and then to 100 K, and relaxed it. r²SCAN in our DFT code at 500 eV (PAW, Γ point, dipole correction) then relaxed it for up to 12 steps, towards 0.12 eV/Å. Atoms tagged 0 stayed where the potentials put them, and those tagged 2 moved as one body. The undoped stacks' and crystalline oxides' values were calculated beforehand in our DFT code, with the same PAW files. A threshold shift is the vacuum step of a blank, which is the same stack with a layer of HfO₂, less this stack's. The learned potential is poor for open 4f shells, so it melted Y in place of Ho, and only the DFT relaxation tells the two apart. There Ho is trivalent, with its 4f electrons held in the core, so their levels are left out of the gap.", "check_against_measurements": "This method missed its check: for six elements, differences between mean shifts were 0.32 V off, where 0.25 was allowed and predicting no change gives 0.44. That supports a large change's direction, and not its size. The other quantities are unchecked. No measured shift was compared for Ho. No measured shift was compared for Lu.", "limits": "There is no silicon channel, gate metal or fixed charge, and the layer was put at the interface by hand. The potentials have no explicit long-range electrostatics. PET-MAD's energies favour large dipoles more than r²SCAN's do, so it probably exaggerates differences between layers. The slab's free faces can set its gap. The melt's height is fixed by an assumed volume for each oxide, which the added thickness mostly repeats.", "note": "This is one small glass. Its step scatters from glass to glass by 0.6 to 1.2 V, depending on the layer, so only the mean of many is a prediction. A state's shares are as our DFT code divides it among the atoms, and another division would give other shares.", "caution": "Some of these results are doubtful; see the notes after them.", "zero_of_the_shifts": "The blank only adds HfO₂ to HfO₂, which should shift nothing, yet its vacuum step lies 0.26 ± 0.05 V from that of the stack with no layer, for an unknown cause. So the zero of these shifts is unsure by about that much, and those from the blank were mostly more negative than the measured ones. This layer's mean shift is negative from the blank and positive from the stack with no layer, so the calculation doesn't show which way it moves a threshold.", "threshold_shift_of_all_cells_V": {"mean": -0.219, "standard_error": 0.072, "cells": 128, "mean_from_the_stack_with_no_layer": 0.046}, "r2SCAN": {"vacuum_step_hafnia_less_silica_eV": -0.372, "slab_gap_eV": 3.685, "highest_filled_state_shares": {"Si": 0.0, "O": 0.87, "Hf": 0.01, "Ho": 0.02, "Lu": 0.09}, "lowest_empty_state_shares": {"Si": 0.41, "O": 0.57, "Hf": 0.0, "Ho": 0.0, "Lu": 0.01}, "threshold_shift_V": -1.406, "largest_force_left_eV_per_angstrom": 0.111, "dopants": {"Ho": {"effective_coordination_number": 5.38, "oxygen_bond_angstrom": 2.243, "share_of_its_oxygens_on_Si": 0.3, "share_of_its_oxygens_on_Hf": 0.65}, "Lu": {"effective_coordination_number": 5.18, "oxygen_bond_angstrom": 2.203, "share_of_its_oxygens_on_Si": 0.55, "share_of_its_oxygens_on_Hf": 0.55}}, "Si_O_Si_bridges": 39, "oxygens_on_one_Si": 17, "O_O_bonds": 0}, "structure_from_the_learned_potentials": {"cell_angstrom": [10.5, 10.5, 29.0], "elements": "Si O O Si O O O O O O O O O O Si O O O O Si O Si O Si O O O Si O O Si O Si Si O O O O O Si O O Si Si Si Si Si O O O O O O Si Si O O O Si Si Si Si O O O O O O Si Si O O O O O Hf O O Hf Hf O O O Hf Hf O Hf O Hf O O Hf O O O O O O O O O O Hf Hf O Hf O Hf Hf Hf O O Hf O O O O O O O O Hf O O O O O O Hf O O Hf O Hf Hf O Hf O Hf Hf Hf O O O O O Ho O Lu O Lu O O O O O Lu Lu Ho Ho O Ho O O", "tags": "01100000110010110111111101010010011001101110101111100110110000110000011012222112121222122211122222122121112111112111221112112121122211112221212211111111111111111111", "positions_angstrom": [[5.218, 5.362, 7.893], [2.974, 3.288, 12.826], [7.794, 3.765, 9.227], [4.324, 3.213, 6.004], [1.137, 1.319, 5.82], [6.629, 0.207, 6.022], [0.399, 10.289, 7.974], [4.559, 6.758, 7.334], [1.428, 5.278, 9.026], [3.064, 9.46, 12.906], [2.836, 3.386, 5.362], [2.194, 7.564, 6.55], [0.853, 7.858, 9.635], [7.838, 1.337, 8.14], [1.345, 3.635, 9.062], [9.506, 5.715, 9.96], [4.456, 1.588, 6.133], [9.459, 9.377, 10.075], [0.967, 6.016, 11.588], [9.499, 3.392, 13.453], [5.215, 5.719, 9.484], [4.685, 9.535, 9.242], [4.25, 10.182, 10.633], [3.328, 4.357, 14.009], [0.028, 6.51, 5.402], [8.668, 10.288, 12.444], [10.154, 7.907, 7.555], [0.675, 6.311, 10.072], [5.563, 3.87, 5.128], [4.366, 4.037, 7.427], [1.717, 10.365, 12.899], [4.326, 9.26, 6.181], [7.028, 4.199, 5.83], [9.219, 4.529, 8.864], [4.555, 7.761, 11.557], [3.38, 8.829, 8.546], [7.637, 2.713, 6.038], [5.81, 8.351, 9.435], [5.662, 10.076, 12.813], [1.472, 2.885, 6.098], [3.739, 6.426, 16.495], [9.399, 2.138, 14.489], [5.574, 0.059, 16.104], [0.607, 7.782, 6.232], [1.768, 2.7, 11.945], [0.201, 0.11, 6.353], [9.524, 9.143, 11.765], [4.85, 4.803, 14.039], [1.776, 1.08, 11.841], [6.807, 6.508, 11.277], [4.097, 0.742, 16.109], [1.792, 2.91, 7.69], [9.182, 0.542, 6.041], [5.578, 7.059, 10.46], [7.559, 2.181, 9.459], [9.522, 5.233, 7.451], [3.039, 3.629, 15.49], [2.04, 3.114, 10.39], [10.381, 8.952, 8.787], [7.81, 1.194, 6.538], [5.103, 0.162, 6.574], [3.623, 8.076, 7.12], [10.231, 3.294, 9.129], [6.962, 1.586, 10.732], [5.194, 0.178, 8.182], [0.514, 9.245, 5.517], [6.644, 5.122, 7.125], [0.252, 3.848, 5.625], [9.777, 5.136, 5.864], [4.461, 9.356, 12.053], [1.394, 0.513, 14.324], [8.309, 4.967, 5.142], [9.102, 1.557, 17.567], [5.458, 8.484, 22.047], [5.459, 5.765, 21.863], [1.961, 7.02, 23.445], [1.96, 5.766, 21.863], [6.265, 0.384, 17.6], [8.724, 5.612, 19.632], [5.456, 1.764, 23.436], [7.493, 7.234, 19.698], [3.706, 0.471, 23.801], [0.309, 1.65, 19.596], [7.207, 9.602, 22.333], [0.208, 4.357, 22.35], [1.955, 3.239, 22.054], [5.469, 3.764, 19.332], [7.205, 2.911, 23.87], [8.955, 1.764, 23.439], [8.958, 3.242, 22.058], [7.293, 10.082, 20.229], [3.246, 2.308, 17.026], [7.103, 4.569, 20.305], [7.207, 8.166, 23.867], [1.951, 0.516, 21.85], [8.962, 5.77, 21.869], [8.955, 0.517, 21.85], [1.96, 8.486, 22.046], [3.602, 7.166, 19.722], [0.206, 2.911, 23.872], [5.456, 0.513, 21.849], [1.55, 6.901, 17.944], [3.708, 4.354, 22.343], [1.951, 0.3, 19.589], [0.07, 4.634, 19.992], [7.244, 2.279, 17.098], [3.709, 8.168, 23.866], [0.091, 3.193, 18.244], [5.487, 0.239, 19.565], [0.026, 0.92, 15.685], [0.218, 9.712, 20.245], [3.827, 4.307, 20.281], [5.459, 7.018, 23.446], [7.474, 3.879, 15.908], [5.591, 5.621, 18.498], [3.68, 9.895, 20.255], [7.205, 0.47, 23.806], [3.711, 5.723, 23.818], [6.608, 2.084, 19.269], [6.66, 1.042, 15.294], [7.305, 6.606, 16.194], [3.709, 9.602, 22.329], [8.653, 4.152, 18.171], [1.288, 1.677, 17.062], [7.209, 5.723, 23.823], [10.154, 9.545, 15.864], [8.959, 8.489, 22.055], [3.651, 1.5, 18.906], [9.147, 0.272, 19.577], [5.458, 3.238, 22.051], [0.216, 5.723, 23.826], [1.955, 1.764, 23.438], [9.045, 9.314, 18.223], [5.523, 6.901, 20.034], [0.11, 8.235, 17.332], [2.203, 5.557, 14.103], [0.21, 9.604, 22.331], [0.203, 0.469, 23.806], [8.961, 7.021, 23.451], [8.928, 5.344, 16.23], [7.208, 4.356, 22.348], [5.213, 3.244, 17.336], [3.706, 2.912, 23.867], [0.213, 8.167, 23.865], [2.066, 3.95, 18.084], [5.495, 8.68, 18.858], [0.646, 6.959, 13.491], [0.107, 6.843, 15.682], [1.832, 5.424, 16.302], [0.354, 3.22, 12.537], [8.42, 5.615, 11.972], [9.255, 7.606, 12.263], [0.587, 9.245, 12.419], [0.048, 4.111, 16.424], [1.735, 9.53, 18.027], [9.476, 5.011, 13.971], [7.154, 1.047, 12.939], [7.255, 8.225, 17.641], [2.136, 5.587, 19.623], [3.561, 8.156, 17.717], [5.542, 8.96, 16.147], [5.537, 5.271, 16.049], [9.302, 6.665, 17.924], [8.206, 3.4, 12.473]]}, "structure_after_r2SCAN": {"cell_angstrom": [10.5, 10.5, 29.0], "elements": "Si O O Si O O O O O O O O O O Si O O O O Si O Si O Si O O O Si O O Si O Si Si O O O O O Si O O Si Si Si Si Si O O O O O O Si Si O O O Si Si Si Si O O O O O O Si Si O O O O O Hf O O Hf Hf O O O Hf Hf O Hf O Hf O O Hf O O O O O O O O O O Hf Hf O Hf O Hf Hf Hf O O Hf O O O O O O O O Hf O O O O O O Hf O O Hf O Hf Hf O Hf O Hf Hf Hf O O O O O Ho O Lu O Lu O O O O O Lu Lu Ho Ho O Ho O O", "tags": "01100000110010110111111101010010011001101110101111100110110000110000011012222112121222122211122222122121112111112111221112112121122211112221212211111111111111111111", "positions_angstrom": [[5.218, 5.362, 7.893], [3.568, 3.364, 12.494], [7.921, 3.802, 9.186], [4.324, 3.213, 6.004], [1.137, 1.319, 5.82], [6.629, 0.207, 6.022], [0.399, 10.289, 7.974], [4.559, 6.758, 7.334], [1.534, 5.378, 8.855], [3.214, 9.294, 12.79], [2.836, 3.386, 5.362], [2.194, 7.564, 6.55], [0.953, 7.944, 9.58], [7.838, 1.337, 8.14], [1.483, 3.743, 9.016], [9.698, 5.804, 9.953], [4.456, 1.588, 6.133], [9.466, 9.355, 10.056], [1.341, 6.076, 11.426], [9.957, 3.355, 13.166], [5.29, 5.699, 9.483], [4.738, 9.49, 9.201], [4.442, 10.086, 10.64], [3.976, 4.487, 13.608], [0.028, 6.51, 5.402], [8.838, 10.263, 12.408], [10.154, 7.907, 7.555], [0.848, 6.379, 9.97], [5.563, 3.87, 5.128], [4.366, 4.037, 7.427], [2.076, 10.491, 12.63], [4.326, 9.26, 6.181], [7.028, 4.199, 5.83], [9.342, 4.586, 8.909], [4.879, 7.69, 11.574], [3.38, 8.829, 8.546], [7.637, 2.713, 6.038], [5.871, 8.31, 9.301], [5.839, 10.078, 12.821], [1.472, 2.885, 6.098], [4.347, 6.472, 16.115], [9.801, 2.11, 14.201], [6.062, 0.062, 15.715], [0.607, 7.782, 6.232], [2.291, 2.755, 11.736], [0.201, 0.11, 6.353], [9.754, 9.188, 11.715], [5.516, 4.901, 13.602], [2.365, 1.137, 11.54], [7.18, 6.593, 10.981], [4.593, 0.743, 15.707], [1.792, 2.91, 7.69], [9.182, 0.542, 6.041], [5.803, 7.04, 10.365], [7.61, 2.247, 9.426], [9.522, 5.233, 7.451], [3.726, 3.749, 15.092], [2.399, 3.277, 10.206], [10.381, 8.952, 8.787], [7.81, 1.194, 6.538], [5.103, 0.162, 6.574], [3.623, 8.076, 7.12], [10.388, 3.399, 9.236], [6.946, 1.664, 10.669], [5.194, 0.178, 8.182], [0.514, 9.245, 5.517], [6.644, 5.122, 7.125], [0.252, 3.848, 5.625], [9.777, 5.136, 5.864], [4.712, 9.274, 12.042], [1.883, 0.781, 13.992], [8.309, 4.967, 5.142], [9.67, 1.538, 17.156], [6.081, 8.5, 21.579], [6.082, 5.781, 21.395], [2.584, 7.035, 22.976], [2.583, 5.782, 21.395], [6.778, 0.407, 17.186], [9.34, 5.639, 19.193], [6.079, 1.78, 22.968], [8.111, 7.251, 19.259], [4.329, 0.487, 23.333], [0.894, 1.67, 19.174], [7.83, 9.617, 21.865], [0.831, 4.372, 21.882], [2.578, 3.255, 21.586], [6.084, 3.793, 18.915], [7.828, 2.927, 23.402], [9.578, 1.78, 22.97], [9.581, 3.258, 21.589], [7.907, 10.094, 19.763], [3.826, 2.363, 16.615], [7.744, 4.574, 19.85], [7.83, 8.181, 23.398], [2.574, 0.531, 21.381], [9.585, 5.786, 21.401], [9.578, 0.533, 21.382], [2.583, 8.502, 21.578], [4.215, 7.186, 19.276], [0.828, 2.926, 23.404], [6.079, 0.529, 21.38], [2.15, 6.933, 17.524], [4.331, 4.37, 21.875], [2.556, 0.332, 19.12], [0.707, 4.679, 19.547], [7.792, 2.275, 16.703], [4.332, 8.183, 23.397], [0.723, 3.242, 17.857], [6.082, 0.24, 19.133], [0.51, 0.971, 15.396], [0.828, 9.709, 19.768], [4.431, 4.337, 19.821], [6.082, 7.033, 22.977], [7.995, 3.897, 15.564], [6.23, 5.644, 18.067], [4.274, 9.899, 19.777], [7.828, 0.485, 23.337], [4.334, 5.738, 23.35], [7.214, 2.106, 18.831], [7.12, 1.108, 14.946], [7.888, 6.595, 15.735], [4.332, 9.618, 21.861], [9.283, 4.159, 17.764], [1.875, 1.711, 16.696], [7.832, 5.738, 23.355], [10.846, 9.552, 15.376], [9.582, 8.504, 21.587], [4.24, 1.541, 18.477], [9.754, 0.272, 19.12], [6.081, 3.254, 21.583], [0.839, 5.739, 23.358], [2.578, 1.78, 22.969], [9.642, 9.336, 17.723], [6.132, 6.949, 19.595], [0.72, 8.245, 16.881], [2.875, 5.704, 13.694], [0.833, 9.62, 21.863], [0.826, 0.485, 23.338], [9.584, 7.037, 22.983], [9.496, 5.31, 15.838], [7.83, 4.372, 21.88], [5.784, 3.274, 16.934], [4.329, 2.927, 23.398], [0.836, 8.183, 23.397], [2.688, 3.989, 17.661], [6.104, 8.689, 18.423], [1.407, 7.281, 13.159], [0.754, 6.875, 15.224], [2.427, 5.474, 15.872], [0.89, 3.193, 12.394], [8.68, 5.736, 12.023], [9.708, 7.653, 12.256], [0.848, 9.507, 12.136], [0.666, 4.111, 16.015], [2.339, 9.55, 17.567], [9.882, 4.919, 13.762], [7.367, 1.096, 12.757], [7.856, 8.211, 17.19], [2.762, 5.619, 19.176], [4.156, 8.195, 17.313], [6.095, 8.966, 15.75], [6.106, 5.282, 15.69], [9.907, 6.687, 17.473], [8.712, 3.421, 12.12]]}, "notes_on_the_results": {"known_limit": "Where our DFT code holds a lanthanide's 4f shell in the core, it uses pslibrary's PAW files with an added f projector. That projector was set by agreement with VASP, so a repeat in VASP isn't wholly independent. "}, "run_times": ["melt and quench of 2 cells with the learned potential PET-MAD, 64 runs (164 atoms): 3,390 to 8,119 s each on 4 vCPUs (AMD EPYC).", "r²SCAN relaxation in our DFT code, 128 runs (164 atoms): 139 to 1,400 s each on 16 vCPUs (AMD EPYC, Intel Xeon).", "HSE06 single point in our DFT code, 4 runs (164 atoms): 642 to 1,086 s each on 16 vCPUs (AMD EPYC, Intel Xeon)."]}